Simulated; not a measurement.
{"formula": "CaGa2O4", "space_group": "P2_1/c", "property": "point defect", "of": {"defect": "Li on Ca's site", "site": ["Ca", "4e", 0.4615, 0.236, 0.1468]}, "method": {"name": "HSE06 supercell at one k-point, with the atoms held where r²SCAN left them after a search in PBEsol, and corrected for its size", "program": "VASP 6.6.1, with our DFT code for the band gap and the permittivities, and pydefect 0.10.1 for the correction", "known_error": "Only two deep acceptors' levels were checked, which were 0.06 and 0.13 eV deeper than measured."}, "notes": ["This Li has no valence electron left to give once the defect's charge is −1, so at +3 the further holes are on the host's atoms. Only the nearest neighbours are listed, so longer bonds may be left out.", "The remaining notes are on the crystal's structure and ground state.", "The gap in r²SCAN is typically 20 to 30% too narrow, by our tests."], "caution": "Some of these results are doubtful; see the notes after them.", "values": {"host_band_gap_eV": 4.88, "stable_charges": null, "transition_levels": [{"charges": "+3/+2", "above_valence_band_eV": 0.35, "below_conduction_band_eV": 4.53}, {"charges": "+2/0", "above_valence_band_eV": null, "below_conduction_band_eV": null}, {"charges": "0/-1", "above_valence_band_eV": 1.19, "below_conduction_band_eV": 3.69}]}, "structure": {"cell": {"a": 7.967, "b": 8.807, "c": 10.588, "beta": 94.86}, "sites": [["Ca", "4e", -0.0009, 0.2127, 0.1297], ["Ca", "4e", 0.4615, 0.236, 0.1468], ["Ga", "4e", 0.1749, 0.554, 0.1392], ["Ga", "4e", 0.2356, 0.059, 0.3698], ["Ga", "4e", 0.2898, 0.6096, 0.6177], ["Ga", "4e", 0.3011, 0.0951, 0.8907], ["O", "4e", 0.029, 0.5285, 0.825], ["O", "4e", 0.1362, 0.7426, 0.0702], ["O", "4e", 0.2085, 0.0703, 0.044], ["O", "4e", 0.2317, 0.2454, 0.2856], ["O", "4e", 0.2753, 0.0848, 0.5411], ["O", "4e", 0.2752, 0.587, 0.303], ["O", "4e", 0.3723, 0.5633, 0.7819], ["O", "4e", 0.4871, 0.6639, 0.5525]], "relaxed_in": "r²SCAN", "starting_structure": "a measured one from the Crystallography Open Database"}, "ground_state": {"method": "r²SCAN", "program": "our DFT code", "energy_above_hull_meV_per_atom": 1, "magnetic_order": "none"}, "notes_on_the_results": {"notes": ["Charges from +3 to −1 were calculated, in a supercell of 112 atoms whose images lie 11.9 Å apart. There, at one mean-value k-point, away from Γ, VASP relaxed 17 defect structures with PBEsol, and then, with r²SCAN, the best at each charge that the defect held. A relaxation stops, often at its first step in the second functional, once it is predicted to gain under 4 meV more in the first or 8 meV in the second, and that gain is counted. One that runs out of steps may have up to 50 meV left. The size correction (after Kumagai and Oba) uses a static permittivity of 9.2 to 11.5 by axis. Of two sites it is on the one that is lowest at a charge of −1, by 0.12 eV in PBEsol. Its other charges were started only there, and on another site its levels may differ.", "VASP then ran HSE06 on five of the defect's structures and on the perfect cell, with the atoms held. Those are the states that were stable in r²SCAN or might become so, and the hybrid hasn't tested any other charge. The valence-band top is the perfect cell's highest level, moved by r²SCAN's step from its k-point to the true top, and the gap of 4.9 eV is HSE06's by our DFT code.", "The study in r²SCAN has these doubts. The closed shell at a charge of +1 came out unstable beside a stable open one, from whose structure it wasn't started. So a lower form or spin of it may have been missed, and its energy and levels aren't settled. The hybrid ran only on its structures, so a level beside a charge of +1 isn't settled here either.", "As the Fermi level rises through the gap, the defect's charge seems to go from +3 to +2, then 0, then −1. (+3/+2) lies 0.35 eV above the valence-band top and 4.53 eV below the conduction-band bottom. (+2/0) isn't settled, and came out 0.80 eV above the valence-band top and 4.09 eV below the conduction-band bottom. It takes more than one electron at once (negative U), and there the charge +1 lies 0.37 eV higher. (0/−1) lies 1.19 eV above the valence-band top and 3.69 eV below the conduction-band bottom.", "Counting from the valence-band top, the study from r²SCAN's energies, in the same gap, has (+3/+2) at 0.17 eV; (+2/0) at 0.68 eV; (0/−1) at 1.25 eV. Not all of that study's levels are settled.", "At a charge of −1, it has 3 O at 1.97 to 2.01 Å, where Ca had 6 O at 2.27 to 2.65 Å (of which 3 O are now 2.88 to 3.28 Å away), and lies 0.7 Å off the site. At a charge of 0, with one unpaired electron and 92% of the atoms' spin on two O, it has 3 O at 1.96 to 2.16 Å, where Ca had 6 O at 2.27 to 2.65 Å (of which 3 O are now 2.65 to 3.25 Å away), and lies 0.6 Å off the site. At a charge of +2, with one unpaired electron and 61% of the atoms' spin on one O, it has 3 O at 1.93 to 2.00 Å, where Ca had 6 O at 2.27 to 2.65 Å (of which 3 O are now 2.73 to 3.60 Å away), and lies 0.8 Å off the site, and one O atom has moved 2.0 Å off its site, and two O have formed a bond of 1.36 Å. At a charge of +3, it has 3 O at 1.96 to 2.10 Å, where Ca had 6 O at 2.27 to 2.65 Å (of which 3 O are now 2.85 to 3.17 Å away), and lies 0.9 Å off the site, and one O atom has moved 2.1 Å off its site, and two O have formed a bond of 1.42 Å.", "At a charge of +2, HSE06 leaves a force of 1.4 eV/Å, net of any in the perfect cell, on an atom, so that state might gain up to some tenths of an eV by relaxing.", "In the study in r²SCAN, the last hole at a charge of +3 is bound hardly more deeply, if at all, than one that traps itself in the perfect crystal, which gains 1.22 eV with its self-interaction avoided. So it may belong or pass to the host, and that charge may not be stable. HSE06 often makes so wide a gap too narrow, by a few tenths of an eV or, in the widest, by over 2 eV, so levels may lie further from one edge or both than is given, and one just inside the true gap may be missed.", "Another form of this crystal is 3 meV per atom lower, so this one may be unstable to a distortion that this supercell can't hold."]}, "run_times": {"this_property": ["Our DFT code, r²SCAN single point (56 atoms, 18 k-points): 14 s on 16 vCPUs (AMD EPYC).", "Our DFT code, HSE06 single point (56 atoms, 8 k-points): 2.6 min on 32 vCPUs (AMD EPYC).", "Our DFT code, r²SCAN single point with band energies (56 atoms, 36 k-points, bands at 4 k-points): 22 s on 16 vCPUs (AMD EPYC).", "Our DFT code, r²SCAN DFPT Γ-point phonons, permittivity and Born charges with their ground state (56 atoms, 18 k-points, further k-points of its own for the field's response): 12 min on 16 vCPUs (AMD EPYC).", "pydefect, finite-size charge corrections, 22 runs: 2 to 4 s each on 4 vCPUs (AMD EPYC), summing to 53 s.", "Its runs, timed or not, include those on the perfect crystal, and the semilocal search for the defect's structures."]}}